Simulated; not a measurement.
{"formula": "InSnS3", "space_group": "P-31m", "property": "spin–orbit splittings at the band edges", "method": {"name": "r²SCAN with spin–orbit coupling", "program": "dft", "known_error": "In our tests on 11 semiconductors with no atom heavier than tellurium, r²SCAN's split-off energies were typically 5% under the measured ones (in Carrier and Wei, arXiv:cond-mat/0403409), while its gaps are usually too narrow, and its spin splittings have had only one test against measurement (Sakano et al., arXiv:1205.3005)."}, "notes": ["The bands, and so the gap, were made self-consistent with spin–orbit coupling, with no atom moved.", "The crystal has an inversion, which with time reversal keeps every level twofold, so no band's spins are split.", "Coordinates of k are in the reciprocal axes of the conventional cell."], "caution": "The crystal's structure or ground state is in some doubt; see the notes after the results.", "structure": {"cell": {"a": 6.499, "c": 6.715}, "sites": [["In", "2c", "1/3", "2/3", 0], ["Sn", "2e", 0, 0, 0.1982], ["S", "6k", 0.3683, 0, 0.2547]], "relaxed_in": "r²SCAN+rVV10", "starting_structure": "a guess, made by putting other elements into a structure that a learned potential had relaxed, and scaling its cell"}, "values": {"r²SCAN_gap_without_the_coupling_eV": 0.61, "r²SCAN_gap_with_the_coupling_eV": 0.61, "valence_top_at": "near k = (0.37, 0.17, 0.06)", "conduction_bottom_at": "Γ", "valence_spin_splitting_meV": 0, "valence_spin_splitting_coefficient_α_eV_Å": 0, "conduction_spin_splitting_meV": 0, "conduction_spin_splitting_coefficient_α_eV_Å": 0}, "ground_state": {"method": "r²SCAN+rVV10", "program": "dft", "energy_above_hull_meV_per_atom": 156, "magnetic_order": "none"}, "notes_on_the_results": {"notes": ["Without the coupling, neither edge is a threefold level that lies clear of the other bands, so no split-off energy is given.", "The remaining notes are on the crystal's structure and ground state.", "At its size, the gap in r²SCAN+rVV10 is typically 20 to 40% too narrow, by our tests, and can be under half the real one."]}, "run_times": {"this_property": ["r²SCAN single point, 2 runs (10 atoms): 8 s (4×4×4 k-mesh) and 14 s (192 k-points) on 4 vCPUs (AMD EPYC).", "r²SCAN single point with band energies (10 atoms, 5×5×5 k-mesh, bands at 95 k-points): 6 s on 16 vCPUs (AMD EPYC).", "r²SCAN single point with band energies (10 atoms, 5×5×5 k-mesh, bands at 22 k-points): 15 s on 4 vCPUs (AMD EPYC).", "r²SCAN+SOC single point with band energies (10 atoms, 81 k-points, with a search for the band edges over many further k-points): 14 s on 16 vCPUs (AMD EPYC).", "Together these used 7.8 vCPU-minutes."]}}